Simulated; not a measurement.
{"formula": "FeP4", "space_group": "P2_1/c", "property": "quasiparticle band gap", "method": {"name": "G₀W₀ from r²SCAN with the DFT code's correction for the incomplete basis, without phonons or spin–orbit coupling", "program": "The DFT code, with the basis correction from", "known_error": "In our tests on 9 compounds of Fe, Co or Ni, G₀W₀ from r²SCAN with the basis correction and the self-energy's diagonal alone missed 9 measured band gaps by 0.3 eV on average (by 35% in the median) and by 0.4 at worst, and was too wide in 8 and too narrow in 1. Spin–orbit coupling was included in 7 of those tests."}, "notes": ["If the gap lies between d levels of Fe, it is among the least sure in GW, and can change by over 0.5 eV with the functional that GW starts from.", "Coordinates of k are in the reciprocal axes of the conventional cell.", "The remaining notes are on the crystal's structure and ground state.", "A real form can lie above another if it is made at high pressure or temperature. DFT can also misrank two forms, as r²SCAN puts rutile above anatase, and hcp Co above bcc.", "r²SCAN puts the magnetic metals Cr, Fe and Co too low in energy beside many of their compounds, so one that has been made can seem unstable, most of all where that element is among its competing phases."], "caution": "The crystal's structure or ground state is in some doubt; see the notes after the results.", "values": {"band_gap_eV": 1.34, "gap_type": "indirect, but nearly direct", "valence_top_at": "near k = (0.2, 0, −0.38)", "conduction_bottom_at": "near k = (0.22, 0, −0.28)", "least_direct_gap_eV": 1.37, "least_direct_gap_at": "near k = (0.22, 0, −0.32)", "numerical_error_eV": 0.28, "quasiparticle_weight_at_valence_top": null, "quasiparticle_weight_at_conduction_bottom": 0.74, "gap_between_the_same_states_in_r²SCAN_eV": null, "gap_between_the_same_states_with_bare_exchange_eV": null}, "measured": ["Measured: band gap 0.32 eV (monoclinic, 300 K, thermal gap, twice the resistivity activation energy, resistivity vs temperature)."], "structure": {"cell": {"a": 4.615, "b": 13.641, "c": 6.997, "beta": 101.57}, "sites": [["Fe", "2a", 0, 0, 0], ["Fe", "4e", 0.1426, 0.1695, 0.3812], ["P", "4e", 0.0725, 0.7249, 0.8644], ["P", "4e", 0.1961, 0.5535, 0.2506], ["P", "4e", 0.2636, 0.6129, 0.6953], ["P", "4e", 0.3455, 0.1072, 0.1465], ["P", "4e", 0.3686, 0.056, 0.5706], ["P", "4e", 0.4927, 0.2195, 0.9686]], "relaxed_in": "r²SCAN", "starting_structure": "a calculated one from the Materials Project"}, "ground_state": {"method": "r²SCAN", "program": "dft", "energy_above_hull_meV_per_atom": 6, "band_gap_eV": 1.23, "magnetic_order": "none"}, "notes_on_the_results": {"notes": ["At their nearest, the two edges' k-points lie 0.10 Å⁻¹ apart.", "Other k-points, in another valley or along a flat band, lie so near an edge in energy that whether the gap is direct is too close to tell. Taken at face value, the conduction band is 0.09 eV higher at the zone-boundary point k = (0, 0.5, 0) than at a point near k = (0.22, 0, −0.28).", "On 12 k-points, with the screening and the empty bands cut off at 100 eV, G₀W₀'s gap is an unconverged 1.37 eV at the final edges' k-points. Extrapolating the mesh, from 6 and 12 points, changes that by −0.01 eV. The DFT code's own correction for the incomplete basis, taken from two further runs on that finer mesh, one without it and one with it and with the program's own choice of bands and screening cutoff, changes it by −0.02 eV. An edge lies between the mesh's points, where the correction is interpolated. The numerical error is about ±0.28 eV, mostly from the basis. The basis's share of that error isn't measured for this crystal, but is taken as 40% of the correction, and at least 0.25 eV.", "The correction brings another state to the valence top, which lies between the mesh's points, so its weight Z and the gaps between the same states aren't given.", "The compact d levels of Fe converge very slowly with the basis in GW, so where they form a band edge, the gap rests on the DFT code's correction for that basis, and may be off by a few tenths of an eV.", "As is usual, this G₀W₀ takes only the self-energy's diagonal, and linearises the quasiparticle equation. The weights Z are from the runs without the basis correction.", "The DFT code gives the quasiparticle levels and their correction for the basis, and our own scripts extrapolate them in k-points and interpolate them onto a denser mesh of k-points.", "The remaining notes are on the crystal's structure and ground state.", "The crystal lies 6 meV per atom above another structure of this formula, a measured one (COD 1539808) in space group C2/c."]}, "run_times": {"this_property": ["G₀W₀@r²SCAN quasiparticle energies with their ground state (30 atoms, 6 k-points, 1,088 bands, 100 eV screening cutoff): 67 s on 4 vCPUs (AMD EPYC).", "G₀W₀@r²SCAN quasiparticle energies with their ground state (30 atoms, 12 k-points, 1,088 bands, 100 eV screening cutoff): 34 s on 16 vCPUs (AMD EPYC).", "r²SCAN single point with band energies (30 atoms, 20 k-points, bands at 7 k-points): 18 s on 4 vCPUs (Intel Xeon 6975P-C).", "G₀W₀@r²SCAN quasiparticle energies without the basis correction, with their ground state (30 atoms, 12 k-points, 1,088 bands, 100 eV screening cutoff): 79 s on 16 vCPUs (Intel Xeon).", "G₀W₀@r²SCAN quasiparticle energies with the basis correction, with their ground state (30 atoms, 12 k-points, 670 bands, 101 eV screening cutoff): 45 s on 16 vCPUs (Intel Xeon).", "Together these used 48 vCPU-minutes."]}}